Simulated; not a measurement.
{"formula": "La8CoRuRh2", "space_group": "P2/m", "property": "surface energy and work function", "of": {"face": "(0 1 0)", "termination": "half a plane of La2Co, with La2Rh at 2.08 Å beneath it as cut"}, "method": {"name": "r²SCAN on a slab", "program": "dft", "known_error": "In our r²SCAN tests, work functions were 0.2 eV too low on average and up to 0.7 (37 faces of 16 crystals), and five elements' mean surface energies within 21% of measurement; compounds' are untested."}, "notes": ["The slab has no spin, so any moment that Co would take up at the face is left out.", "The surface stress is rough: in our test on one face of a metal, it went from 0.8 to 1.9 N/m with the mesh and the thickness.", "The cut leaves half of one plane on each side, and a face that ends in a whole plane can have very different values.", "The cut breaks 15.4 La–La (3.84 to 4.04 Å), 4.4 La–Co (2.76 Å) and 4.4 La–Rh (2.85 Å) bonds per nm², for the two new faces together.", "The slab is bare and stoichiometric. A learned potential (PET-OMat) chose its cut and starting positions, from which r²SCAN relaxed it. A reconstruction may have been missed, and no other thickness was tried.", "The remaining notes are on the crystal's structure and ground state.", "r²SCAN puts the magnetic metals Cr, Fe and Co too low in energy beside many of their compounds, so one that has been made can seem unstable, most of all where that element is among its competing phases."], "structure": {"cell": {"a": 6.724, "b": 8.476, "c": 6.755, "beta": 89.74}, "sites": [["La", "2m", 0.2807, 0, 0.3194], ["La", "2n", 0.2807, 0.5, 0.3218], ["La", "4o", 0.2079, 0.2446, 0.8272], ["Co", "1a", 0, 0, 0], ["Ru", "1b", 0, 0.5, 0], ["Rh", "2l", 0.5, 0.2483, 0.5]], "relaxed_in": "r²SCAN", "starting_structure": "a calculated one from the Alexandria database", "slab": {"atoms": 48, "thickness_A": 17.0, "surface_cell": {"a": 6.76, "b": 13.45, "gamma": 90.3}}}, "values": {"surface_energy_J_per_m2": 0.93, "work_function_eV": 2.52, "tensile_surface_stress_averaged_over_directions_N_per_m": 0.5, "outer_atoms_move_out_from_slab_middle_A": {"La": -0.34, "Co": -0.67}}, "ground_state": {"method": "r²SCAN", "program": "dft", "energy_above_hull_meV_per_atom": 51, "magnetic_order": "none"}, "notes_on_the_results": {"notes": ["Another cut of this face gives 0.94 J/m², as the mean of its two sides.", "Another cut of this face gives 0.92 J/m², as the mean of its two sides."]}, "run_times": {"this_property": ["The learned potential PET-OMat, first guess at the structure, which DFT may not use (12 atoms): 13 s on 4 vCPUs (AMD EPYC).", "The learned potential PET-OMat, screening and relaxations of candidate slabs, 3 runs (at most 112 atoms): from 49 s (1 face) to 4.2 min (13 faces) on 16 vCPUs (AMD EPYC), summing to 6.3 min.", "r²SCAN relaxation in a fixed cell, 6 runs (cell with vacuum): from 68 s (24 atoms, 36 k-points, 5 steps) to 11 min (48 atoms, 18 k-points, 7 steps) on 16 vCPUs, summing to 26 min.", "r²SCAN single point, 10 runs: from 33 s (12 atoms, 576 k-points) to 3.5 min (48 atoms, 40 k-points, cell with vacuum) on 16 vCPUs, summing to 20 min.", "Together these used 14 vCPU-hours.", "These runs were for 6 cuts of its faces together."]}}